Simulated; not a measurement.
{"formula": "Y8Zn", "space_group": "I4/mmm", "property": "altermagnetism and spin splitting", "method": {"name": "r²SCAN", "program": "dft", "known_error": "Its classing of a given order agreed with a second analysis for all 137 antiferromagnets in our tests, so it is as sure as the calculated order and structure."}, "caution": "The crystal's structure or ground state is in some doubt; see the notes after the results.", "structure": {"cell": {"a": 10.695, "c": 4.875}, "sites": [["Y", "8h", 0.3391, 0.3391, 0], ["Y", "8i", 0.3305, 0, 0], ["Zn", "2a", 0, 0, 0]], "relaxed_in": "r²SCAN", "starting_structure": "a calculated one from the Alexandria database"}, "values": {"is_altermagnet": false, "largest_spin_moment_within_a_sphere_μB": 0.45, "best_other_order_less_best_altermagnet_meV_per_magnetic_atom": -21}, "ground_state": {"method": "r²SCAN", "program": "dft", "energy_above_hull_meV_per_atom": 162, "magnetic_order": "antiferromagnetic"}, "notes_on_the_results": {"notes": ["In the calculated order, spins are parallel out to 3.44 Å, and opposed in half of the Y1–Y1 pairs at 3.63 Å and in 3/4 at 4.87 Å. That leaves out the Y atoms with smaller moments. An element's sites are numbered as they come in the structure. The real crystal's pattern can be another.", "It isn't an altermagnet, since a translation takes one spin's atoms to the other's, which makes the two spins' bands the same at every k-point. Of the orders that were searched, the best altermagnet lies 21 meV per magnetic atom higher. That compares the best order of each sort on the structure and k-points of the search's rougher runs, and so leaves out what each gains by relaxing.", "The remaining notes are on the crystal's structure and ground state.", "DFT often gives a metal weak moments that the real one lacks, so this one's may not be real.", "In its magnetic order, a distortion strains the crystal by up to 0.3% and shifts atoms by up to 0.03 Å, which is averaged out in the structure that is given."]}}